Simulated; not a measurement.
{"step": "SiH3SiHSiH3* → SiH3SiH* + SiH3*", "face": "NiSi(111)", "about": "Part of a network of reactions for the thermal atomic layer deposition of NiSi on itself. The slab was cut from the crystal at rev-vdW-DF2's lattice (a = 5.156, b = 3.364, c = 5.600 Å), and is 8.2 Å thick, with its lowest 57% of atoms held and Ni and Si outermost. In rev-vdW-DF2 it had the lowest surface energy, by only 1 to 3%, of 39 endings of 9 low-index faces that aren't polar, each in its smallest cell, at chemical potentials midway between those of the film's equilibria with its two neighbouring solids. In rev-vdW-DF2's tests of this slab with Cl, CO and an adatom, a finer k-mesh than the energies' moved an energy of adsorption by up to 0.01 eV (0.8%), a wider cell (where the site was the same) by 0.009 eV (0.7%), and more held layers by 0.03 eV (2.3%), where the percentages are of those energies' mean size.", "method": "Plane-wave PAW DFT in our DFT code. rev-vdW-DF2 made the structures and vibrations, from starts that learned potentials proposed, and r²SCAN+rVV10, optB88-vdW and RPBE are single points on those structures. optB88-vdW is close kin to rev-vdW-DF2, so their agreement shows little, and RPBE has no dispersion, so it binds large fragments too weakly. A star marks what is adsorbed. Each fragment is alone in its cell on a clean face, where a film that grows is crowded and rough. Energies are electronic, with no zero-point energy unless they say so. The slab is Ni42Si48, with its lowest 51 atoms held, in a cell of 1.16 nm² by 25 Å, with a dipole correction. Its k-mesh is 2×2 shifted for structures and 3×3 shifted for energies, which are extrapolated from a Gaussian smearing of 0.2 eV. Each energy had a search for lower electronic states. rev-vdW-DF2's also tested for a magnet, and the other methods have spin only where it found one. Wavenumbers are with the slab held still, so by the reduced mass the stretch of a bond to one of its atoms is too low, by up to about half where that atom is much the lighter. Reactants and products are each at their lowest found, and apart, from runs that aren't among those timed here. Atoms count as bonded within 1.22 times the sum of their covalent radii plus 0.1 Å, and hollows of different stacking aren't told apart.", "search": "The learned potential PET-MAD began 18 scans and 40 guesses with the bonds half made, and refined the lowest, which it also tried at 24 other places. Another learned potential climbed from 32 copies of the lowest tops. DFT tried 3 of the lowest paths, and a lower one may exist. Moves between sites and conformers are taken to be faster than the step. One calculator jumped between all these structures, which is the likely cause of any warning on its trajectory's energy.", "known_errors": ["Against 15 barriers of small molecules on Ru, Rh, Ir and NiAl, derived from measurements (three are those of functionals that match molecular beams, one of them RPBE), the mean absolute error was 0.41 eV (46% of the mean size) in rev-vdW-DF2, 0.50 (55%) in r²SCAN+rVV10, 0.35 (39%) in optB88-vdW and 0.16 (18%) in RPBE. On average rev-vdW-DF2 put the 7 from the gas 0.56 eV (77%) too low, the 5 splittings on the surface 0.29 eV (31%) too low and the 3 recombinations 0.28 eV (22%) too high. In rev-vdW-DF2, 29 differences between them of over 0.2 eV (0.87 on average) were 58% off, and 86% had the right sign. So rev-vdW-DF2 missed our pass mark (0.2 eV and 25%, with differences under 50% off and 85% right in sign). RPBE met it. Trends between faces are barely tested. No measured case had a halogen, a precursor or a large ligand, or was on Mo or a silicide.", "A random 162 steps were searched again on PET-MAD alone, about three times as hard and from another seed. In rev-vdW-DF2 its top was over 0.1 eV lower (about 14% of a typical barrier) in 24, and that much higher in 11. Only 10 of the lower ones were converged saddles that lead to the products, and those were at most 0.5 eV lower.", "As a test of the program alone, VASP made r²SCAN+rVV10 single points on the same structures for 1099 steps of smaller fragments without spin. Its barriers differed from our DFT code's by a mean 0.004 eV (0.6% of their mean size), and by at most 0.03."], "outcome": "The top is a saddle that was converged on DFT's forces, with a negative curvature along its mode. DFT relaxations from its two sides gave the structures before and after it. Those could stop at 0.05 eV/Å, so either may be a shelf and no true minimum.", "top_above_the_reactants_eV": {"rev-vdW-DF2": 0.48, "r²SCAN+rVV10": 0.5, "optB88-vdW": 0.57, "RPBE": 0.72, "range": "0.24 eV, 42% of their mean size (0.09 eV without RPBE)"}, "reaction_energy_eV": {"rev-vdW-DF2": -0.57, "r²SCAN+rVV10": -0.66, "optB88-vdW": -0.52, "RPBE": -0.53, "range": "0.14 eV, 25% of their mean size (0.14 eV without RPBE)", "signs": "agree"}, "rates": {"about": "By transition-state theory, at kT/h over the highest in free energy of the top and the two sides, with no tunnelling, diffusion or count of equivalent paths. Where two fragments meet, a constant is per site, and is to be multiplied by both coverages. The adsorbate's atoms vibrate harmonically on a rigid slab, with imaginary modes and those under 50 cm⁻¹ raised to that, which understates the entropy of what is loosely bound.", "°C": [200, 300, 400], "forward": {"rev-vdW-DF2_zero_point_change_to_the_top_eV": -0.04, "rev-vdW-DF2_prefactor_over_the_top_at_300_°C_per_s": "2.3e+12", "log10_rate_constant_per_s": {"rev-vdW-DF2": [7.6, 8.5, 9.1], "r²SCAN+rVV10": [7.4, 8.3, 9.0], "optB88-vdW": [6.6, 7.7, 8.4], "RPBE": [5.1, 6.4, 7.3], "range": [2.5, 2.1, 1.8], "range_without_RPBE": [1.0, 0.8, 0.7]}}, "backward": {"rev-vdW-DF2_zero_point_change_to_the_top_eV": -0.03, "rev-vdW-DF2_prefactor_over_the_top_at_300_°C_per_s": "4.7e+12", "log10_rate_constant_per_s": {"rev-vdW-DF2": [1.8, 3.7, 5.1], "r²SCAN+rVV10": [0.6, 2.7, 4.2], "optB88-vdW": [1.4, 3.4, 4.8], "RPBE": [-0.3, 2.0, 3.6], "range": [2.1, 1.7, 1.5], "range_without_RPBE": [1.2, 1.0, 0.9]}}}, "in_rev-vdW-DF2": {"apart": {"SiH3SiHSiH3*": "Si to 1 Si", "SiH3*": "Si to 1 Si", "SiH3SiH*": "Si to 2 Si"}, "along_the_path": {"before": {"eV_against_the_top_on_the_structures_mesh": -0.02, "parting_Si5–Si7_Å": 2.83, "bonded": "Si to 1 Ni and 1 Si; Si to 1 Si"}, "top": {"eV_against_the_top_on_the_structures_mesh": 0.0, "parting_Si5–Si7_Å": 3.07, "bonded": "Si to 1 Ni and 1 Si; Si to 1 Si"}, "after": {"eV_against_the_top_on_the_structures_mesh": -0.76, "parting_Si5–Si7_Å": 4.0, "bonded": "Si to 1 Ni and 1 Si; Si to 1 Si"}}, "at_the_top": {"bonds_to_the_slab_Å": {"Si5–Ni(s)": [2.17], "Si5–Si(s)": [2.72], "Si7–Si(s)": [2.41]}, "own_bonds_Å": {"Si1–H2": 1.49, "Si1–H3": 1.5, "Si1–H4": 1.5, "Si1–Si5": 2.36, "Si5–H6": 1.51, "Si7–H8": 1.5, "Si7–H9": 1.5, "Si7–H10": 1.5}, "bader_charge_e": 0.27, "bader_charges_e": {"Si1": 2.01, "Si5": 0.83, "Si7": 1.91}, "work_function_eV": {"clean": 4.92, "with_it": 4.63}, "d_band_centre_of_the_bonded_atoms_when_clean_eV": -2.02, "largest_move_of_a_slab_atom_Å": 0.21, "wavenumbers_cm-1": "36i 39 63 83 99 111 112 140 250 279 380 439 442 458 475 479 689 821 826 878 895 896 899 2060 2084 2103 2110 2140 2141 2155", "structure_Å": "Si1 0.00 0.00 2.99; H2 -0.17 -0.02 4.47; H3 0.40 1.37 2.55; H4 1.08 -0.96 2.59; Si5 -1.99 -0.66 1.92; H6 -3.00 -1.10 2.95; Si7 -3.57 1.95 2.32; H8 -4.83 1.26 2.74; H9 -2.58 1.78 3.44; H10 -3.81 3.42 2.17; Ni(s) -2.16 -1.04 -0.21; Si(s) -2.82 1.24 0.15"}}, "run_times": ["a search for a fragment's poses with the learned potential PET-MAD (100 atoms): 498 s on 16 vCPUs (AMD EPYC).", "a search for a step's saddles with the learned potential PET-MAD (100 atoms): 2,976 s on 16 vCPUs (AMD EPYC).", "rev-vdW-DF2 search for a saddle and its ends in our DFT code, with the learned potential PET-MAD choosing the steps, 2 runs (100 atoms): 813 to 1,006 s each on 16 vCPUs (AMD EPYC).", "rev-vdW-DF2 relaxation of a slab in our DFT code (90 atoms): 40 s on 16 vCPUs (AMD EPYC).", "rev-vdW-DF2 single point on a slab in our DFT code, with a search for lower electronic states, 3 runs (90 to 100 atoms): 27 to 337 s each on 16 vCPUs (AMD EPYC).", "r²SCAN+rVV10 single point on a slab in our DFT code, with a search for lower electronic states, 2 runs (90 to 100 atoms): 126 to 174 s each on 16 vCPUs (AMD EPYC).", "optB88-vdW single point on a slab in our DFT code, with a search for lower electronic states, 2 runs (90 to 100 atoms): 44 to 68 s each on 16 vCPUs (AMD EPYC).", "RPBE single point on a slab in our DFT code, with a search for lower electronic states, 2 runs (90 to 100 atoms): 29 to 52 s each on 16 vCPUs (AMD EPYC).", "searches for saddles and their ends with a learned potential, and not DFT (100 atoms): 39 s on one shared H100.", "rev-vdW-DF2 force constants of an adsorbate by finite differences in our DFT code, 2 runs (100 atoms): 396 to 477 s each on 16 vCPUs (AMD EPYC)."]}